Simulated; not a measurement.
{"formula": "C18H24F12N8NiP2", "space_group": "P-1", "property": "effective masses", "method": {"name": "r²SCAN+rVV10 without spin–orbit coupling or phonons, as the bare bands' conductivity masses, averaged over each edge's carriers at 300 K", "program": "The DFT code and BoltzTraP2 26.3.1"}, "notes": ["A carrier's mass is the harmonic mean over directions.", "The distance to the next band is the least at one k-point, among the states within 0.1 eV of the edge.", "A density-of-states mass gives the effective density of states at 300 K, and can lie under the conductivity mass where a band isn't parabolic.", "Values are capped at 50 mₑ. A heavier mass is only rough, and the interpolation's noise can make it far too light.", "Coordinates of k are in the reciprocal axes of the conventional cell.", "The remaining notes are on the crystal's structure and ground state.", "In a crystal of molecules, the gap in r²SCAN+rVV10 was typically 35 to 45% narrower than by G₀W₀ in our tests."], "caution": "Some of these results are doubtful; see the notes after them.", "values": {"electron_mass_mₑ": 3.4, "electron_masses_by_direction_mₑ": {"at 3° from a": 1.6, "at 17° from the normal to the ac plane": 5.0, "at 17° from [1−1−1]": 16}, "electron_density_of_states_mass_mₑ": 3.4, "effective_density_of_conduction_states_at_300_K_per_cm3": 1.6e+20, "conduction_bottom_at": "zone-boundary point k = (0.5, 0.5, 0)", "distance_to_the_next_conduction_band_eV": 1.05, "hole_mass_mₑ": "over 50", "hole_masses_by_direction_mₑ": {"along a": "over 50", "at 13° from the normal to the ac plane": "over 50", "at 10° from the normal to the ab plane": "over 50"}, "hole_density_of_states_mass_mₑ": 19, "effective_density_of_valence_states_at_300_K_per_cm3": 2.1e+21, "valence_top_at": "zone-boundary point k = (0, 0.5, 0)", "distance_to_the_next_valence_band_eV": 0.16}, "structure": {"cell": {"a": 7.268, "b": 9.594, "c": 10.324, "alpha": 64.58, "beta": 69.71, "gamma": 75.93}, "sites": [["Ni", "1a", 0, 0, 0], ["C", "2i", 0.0567, 0.8148, 0.1539], ["C", "2i", 0.0582, 0.9541, 0.3049], ["C", "2i", 0.0927, 0.6011, 0.0653], ["C", "2i", 0.1223, 0.6644, 0.3757], ["C", "2i", 0.1338, 0.5701, 0.3055], ["C", "2i", 0.1772, 0.0859, 0.0332], ["C", "2i", 0.3198, 0.1381, 0.1685], ["C", "2i", 0.3782, 0.2374, 0.7789], ["C", "2i", 0.4078, 0.214, 0.0219], ["P", "2i", 0.4003, 0.7307, 0.6385], ["N", "2i", 0.0754, 0.8127, 0.2811], ["N", "2i", 0.0945, 0.6636, 0.1706], ["N", "2i", 0.1803, 0.0607, 0.1723], ["N", "2i", 0.3198, 0.18, 0.9412], ["H", "2i", 0.0454, 0.4484, 0.8984], ["H", "2i", 0.0951, 0.9951, 0.6752], ["H", "2i", 0.1132, 0.9272, 0.3994], ["H", "2i", 0.1107, 0.6925, 0.9552], ["H", "2i", 0.1489, 0.6407, 0.4799], ["H", "2i", 0.1742, 0.447, 0.3364], ["H", "2i", 0.2152, 0.5098, 0.0617], ["H", "2i", 0.3008, 0.3517, 0.7313], ["H", "2i", 0.349, 0.1553, 0.7434], ["H", "2i", 0.3457, 0.1304, 0.2679], ["H", "2i", 0.4648, 0.7511, 0.2616], ["H", "2i", 0.4748, 0.7127, 0.032], ["F", "2i", 0.1695, 0.7, 0.6934], ["F", "2i", 0.3439, 0.839, 0.7348], ["F", "2i", 0.3572, 0.8816, 0.4961], ["F", "2i", 0.3715, 0.2358, 0.4173], ["F", "2i", 0.4406, 0.5814, 0.7825], ["F", "2i", 0.4548, 0.6226, 0.5445]], "relaxed_in": "r²SCAN+rVV10", "starting_structure": "a measured one from the Crystallography Open Database"}, "ground_state": {"method": "r²SCAN+rVV10", "program": "dft", "energy_above_hull_meV_per_atom": 205, "magnetic_order": "none"}, "notes_on_the_results": {"notes": ["Holes, whose edge lies at the zone-boundary point k = (0, 0.5, 0): 86 mₑ along a, 1100 at 13° from the normal to the ac plane and 4800 at 10° from the normal to the ab plane, with a harmonic mean of 230. Their density-of-states mass, with all bands and valleys, is 19.1 mₑ. At the edge's own wavevector, the next band lies 0.18 eV lower. Among the states within 0.1 eV of the edge, that vertical distance falls to about 0.16 eV.", "HSE06 puts the valence top at zone-boundary point k = (0.5, 0.5, 0), so the holes' masses may differ from these.", "The remaining notes are on the crystal's structure and ground state.", "Its volume ends 6% smaller than in the measured structure from which it began. The calculation leaves out thermal and zero-point expansion."], "on_the_method": {"known_error": "We have no test on crystals of molecules or on bands as narrow as its electrons' and holes', whose masses depend strongly on the functional, and whose real carriers often hop as small polarons."}}, "run_times": {"this_property": ["r²SCAN+rVV10 single point with band energies, 5 runs (65 atoms, 24 k-points): from 18 s (bands at 7 k-points) to 1.9 min (bands at 320 k-points) on 16 vCPUs (Intel Xeon), summing to 5.9 min.", "BoltzTraP2, band interpolation and Boltzmann transport (65 atoms, 4 bands, 320 irreducible k-points): 3 s on 4 vCPUs (Intel Xeon).", "Together these used 94 vCPU-minutes."]}}